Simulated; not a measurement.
{"formula": "NpOI", "space_group": "P4/nmm", "property": "relaxed structure and formation energy", "method": {"name": "r²SCAN+rVV10", "program": "dft", "known_error": "On compounds of Pa to Cm in our tests, with or without rVV10, it missed over 50 measured formation enthalpies by 0.07 to 0.08 eV per atom and 147 volumes by 2.2% on average."}, "notes": ["A learned potential took the relaxation's first steps, and DFT finished it. No distortion of lower symmetry was looked for, except any that an order of spins or orbitals brings, so the crystal may be unstable against one.", "The values with spin–orbit coupling rest on a further run, with no atom moved and the spins started along c. All the others leave it out. With Pa to Cm we haven't tested the coupling's effect on the formation energy against measurement, and it can differ much between functionals and between programs.", "The hull is built from a list of measured and predicted phases of these elements, in the same method. Most of those were relaxed by a learned potential and then loosely by DFT, which in a few left the potential's cell as it was.", "In our tests the cohesive energies of Th to Cm missed by up to 1 eV per atom.", "The formation energy is relative to α-Np, O₂ molecules and solid I₂.", "Our list of phases has no other structure of this formula, so none was compared.", "A partly filled 5f shell has several states in r²SCAN, and a calculation can end in one that is up to 0.1 eV per atom above the lowest, with another gap and another ranking of the magnetic orders.", "The moments on neptunium are the spins alone, without the orbital moment, which opposes the spin and is usually as large or larger. The real moments on neptunium, and their order, may be quite different, or they may vanish.", "Neptunium has no stable isotope, so this crystal is radioactive.", "Its gap is called direct or indirect in the zone of the magnetic cell, which is twice as large as the crystal's primitive cell and folds its bands. r²SCAN puts the filled 5f levels of neptunium too high and the empty ones too low, so the real gap may be much wider than r²SCAN's, as it was by 1.5 to 2 eV in our tests of three dioxides.", "With spin–orbit coupling a gap in r²SCAN+rVV10 is usually too narrow, so it needn't be nearer the real one than the gap without.", "r²SCAN+rVV10 can choose the wrong magnetic order, or give one to a crystal that really has none."], "caution": "Some of these results are doubtful; see the notes after them.", "values": {"formation_energy_eV_per_atom": -2.699, "energy_above_hull_meV_per_atom": 0, "cohesive_energy_eV_per_atom": 5.77, "band_gap_eV": 1.35, "gap_is_direct": false, "least_direct_gap_eV": 1.42, "density_g_per_cm3": 8.5, "volume_Å3_per_atom": 24.74, "magnetic_order": "antiferromagnetic", "kind_of_order_is_decided_in_this_method": false, "net_moment_μB_per_formula_unit": 0.0, "formation_energy_with_spin_orbit_eV_per_atom": -2.622, "band_gap_with_spin_orbit_eV": 1.25, "dimensions_of_bonding": 2, "is_polar": false, "nearest_neighbours_Å": {"Np–O": 2.33, "Np–I": 3.4}, "neighbours": {"Np": "4 O at 2.33 Å and 4 I at 3.40 Å [NpO₄I₄ square antiprism; 1 more I at 4.06 Å]", "O": "4 Np at 2.33 Å", "I": "4 Np at 3.40 Å"}, "shortest_distances_of_other_pairs_Å": {"Np–Np": 3.67}, "lowest_mixture_of_other_formulas": [{"formula": "Np2O3", "space_group": "Ia-3", "share_of_atoms": 0.556, "formation_energy_eV_per_atom": -3.378, "structure_is_by_analogy": true}, {"formula": "NpI3", "space_group": "P6_3/m", "share_of_atoms": 0.444, "formation_energy_eV_per_atom": -1.396, "structure_is_by_analogy": true}], "energy_above_that_mixture_meV_per_atom": -202}, "measured": ["Measured at an unlisted temperature: a = 4.051 Å and c = 9.193 Å (Brown et al., Journal of Inorganic and Nuclear Chemistry 39, 1464, 1977; COD 4031410). The relaxed volume is 1.6% smaller. In the measured cell, the relaxed fractional coordinates put every atom within 0.04 Å of its measured place.", "Measured: volume 25.14 Å³/atom (diffraction)."], "structure": {"origin_choice": 2, "cell": {"a": 4.08, "c": 8.918}, "sites": [["Np", "2c", 0.25, 0.25, 0.127], ["O", "2a", 0.75, 0.25, 0], ["I", "2c", 0.25, 0.25, 0.6717]], "relaxed_in": "r²SCAN+rVV10", "before_relaxation": {"source": "a measured one from the Crystallography Open Database", "space_group": "P4/nmm", "origin_choice": 2, "cell": {"a": 4.051, "c": 9.193}, "sites": [["Np", "2c", 0.25, 0.25, 0.1311], ["O", "2a", 0.75, 0.25, 0], ["I", "2c", 0.25, 0.25, 0.6699]]}}, "notes_on_the_results": {"notes": ["Through its 4 O and 4 I, Np shares faces with 4 Np, edges with 4 Np, and corners with 4 Np.", "The strongest bonds, judged by their lengths, form layers, and the shortest contact between those is I–I at 4.21 Å.", "The relaxed crystal is itself among the listed phases, one from the Materials Project, and the Materials Project or the COD lists a sample in its space group.", "The magnetic order is undecided, since the states that were compared may fill their orbitals differently.", "In rougher runs, whose k-points may differ, another magnetic order lies only 1.7 meV per Np above the one that is given, and has a gap in r²SCAN+rVV10 that is about 0.3 eV narrower. Relaxing the crystal in its magnetic order failed or led to another order, so its structure is not its own minimum.", "An earlier run with moments ended about 11 meV per atom below the ground state that is given, in a state of the electrons that the final runs didn't find again. So the crystal's energy is probably too high by about that, and the differences between its magnetic orders are in doubt."]}, "run_times": {"relaxation_and_ground_state": ["r²SCAN+rVV10 single point, 13 runs (spin-polarised): from 17 s (6 atoms, 128 k-points, light settings) to 82 s (6 atoms, 252 k-points) on 4 vCPUs (AMD EPYC), summing to 8.8 min.", "r²SCAN+rVV10 single point, 5 runs (spin-polarised): from 24 s (12 atoms, 96 k-points, light settings) to 2.3 min (12 atoms, 126 k-points) on 16 vCPUs (AMD EPYC), summing to 6.6 min.", "r²SCAN+rVV10 relaxation, 8 runs (spin-polarised): from 37 s (6 atoms, 294 k-points, 4 steps) to 10 min (12 atoms, 126 k-points, 6 steps) on 16 vCPUs (AMD EPYC), summing to 28 min.", "r²SCAN+rVV10 single point with band energies, 4 runs (12 atoms, spin-polarised): from 58 s (24 k-points, bands at 17 k-points) to 67 s (126 k-points, bands at 21 k-points) on 16 vCPUs, summing to 4.2 min.", "r²SCAN+rVV10+SOC single point with band energies, 2 runs (12 atoms, 24 k-points): 6.0 min (bands at 17 k-points) and 18 min (with a search for the band edges over many further k-points) on 16 vCPUs (AMD EPYC).", "Together these used 17 vCPU-hours."]}}